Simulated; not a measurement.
{"formula": "La6GeSe5", "space_group": "C2/m", "property": "plasma frequency and Fermi velocity", "method": {"name": "r²SCAN+rVV10", "program": "The DFT code and BoltzTraP2 26.3.1", "known_error": "In our tests on 28 metals, its plasma frequencies missed the measured ones by 13% in the median and were mostly too high, most of all in the magnets Fe and FeSn, at 1.7 and 2.6 times the measured."}, "notes": ["The sums over the Fermi surface are at 300 K, without spin–orbit coupling. The plasma frequency is Drude's, unscreened. All electrons are taken to have one mean free path λ, which isn't calculated. Correlations that make electrons heavier are left out."], "caution": "Some of these results are doubtful; see the notes after them.", "structure": {"cell": {"a": 7.487, "b": 12.969, "c": 7.502, "beta": 109.44}, "sites": [["La", "4i", 0.2457, 0, 0.7541], ["La", "8j", 0.2457, 0.1637, 0.2459], ["Ge", "2a", 0, 0, 0], ["Se", "2d", 0, 0.5, 0.5], ["Se", "4g", 0, 0.3332, 0], ["Se", "4h", 0, 0.1677, 0.5]], "relaxed_in": "r²SCAN+rVV10", "starting_structure": "a calculated one from the Alexandria database"}, "values": {"plasma_frequency_eV": 4.17, "rms_fermi_velocity_1e5_m_per_s": 6.42, "resistivity_times_mean_free_path_1e-16_ohm_m2": 18.8, "lowest_plasma_frequency_eV": 4.12, "highest_plasma_frequency_eV": 4.2, "resistivity_times_mean_free_path_along_best_axis_1e-16_ohm_m2": 18.5, "resistivity_times_mean_free_path_along_worst_axis_1e-16_ohm_m2": 19.3}, "ground_state": {"method": "r²SCAN+rVV10", "program": "dft", "energy_above_hull_meV_per_atom": 0, "magnetic_order": "none"}, "notes_on_the_results": {"notes": ["The plasma frequency is 4.20 eV at 6° from the normal to the bc plane, 4.18 along b and 4.12 at 6° from c, with a root mean square of 4.17. On their own k-mesh, these sums have 0.46 states per eV and atom at the Fermi level.", "The resistivity times λ is 19.3 × 10⁻¹⁶ Ω m² at 15° from c and 18.5 across that direction, with a harmonic mean of 18.8.", "A check of the slopes at some points suggests that the interpolation makes the plasma frequency about 4% too low."]}, "run_times": {"this_property": ["r²SCAN+rVV10 single point with band energies, 19 runs (12 atoms, 135 k-points): from 18 s (bands at 77 k-points) to 1.8 min (bands at 1,576 k-points) on 16 vCPUs (AMD EPYC), summing to 21 min.", "BoltzTraP2, band interpolation and Boltzmann transport, 4 runs (12 atoms, 6 bands): from 4 s (77 irreducible k-points) to 7 s (1,241 irreducible k-points) on 4 vCPUs (AMD EPYC), summing to 19 s.", "BoltzTraP2, band interpolation and Boltzmann transport, 2 runs (12 atoms, 6 bands): 29 s (3,757 irreducible k-points) and 4.4 min (11,034 irreducible k-points) on 32 vCPUs (AMD EPYC).", "Together these used 8.1 vCPU-hours."]}}